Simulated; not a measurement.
{"formula": "La4Au5Zn3", "space_group": "Pm", "property": "orbital make-up of the electronic states", "method": {"name": "r²SCAN, with Löwdin's projections of the states", "program": "our DFT code", "known_error": "In our tests on 61 crystals, our DFT code and VASP agreed within 0.05 eV on a centre and 1 point on a share nine times in ten, but another choice of orbitals often changes a share by 10 to 60% of itself, and typically moves a centre by 0.1 eV, or by 0.3 for an early metal's d and 0.7 for a metal's p."}, "notes": ["Our DFT code projects the states on free atoms' orbitals, made orthogonal by Löwdin's method, and our own script averages over energy, so counts and shares are approximate.", "A shell's centre is the mean energy of the middle 80% of its filled states, over all its element's atoms, and its marks are the means around their 10% and 90% points. Its count includes its share of the bonds, so a formally empty shell has one too.", "In our tests against measurement (in arXiv:1505.05245 and arXiv:2007.11150), r²SCAN put the d states of Zn and Cd 1.6 to 3.2 eV too high.", "Energies are from the Fermi level, and states are counted down to −12 eV, or −17 for La 5d and Zn 3d. A shell may have gaps between its marks, so its centre is a mean and needn't be a level. Weight in a distant band can pull a mark far out, and the centre too.", "Densities of states are of both spins, and are converged to about 5%, except beside narrow peaks and in dips. Those at the Fermi level are averaged over about 0.1 eV, so beside a steep edge they take in its tail.", "The rest of the states lies in shells that aren't named, such as most elements' outer s, or in no orbital, as between the atoms. Most metals' empty p shells aren't projected on, so their neighbours' counts and shares take in part of that weight.", "The d shell of La is wide enough to take in part of the neighbours' states, so its weight in the filled states and at the Fermi level can be too high.", "The f shell of La is empty in the free atom, so its count is mixed in from other states, and its weight in the filled states and at the Fermi level depends much on the projection.", "These states are calculated without spin–orbit coupling, which would split Au 5d."], "structure": {"cell": {"a": 7.418, "b": 4.648, "c": 8.076, "beta": 90.5}, "sites": [["La", "1a", 0, 0, 0], ["La", "1a", 0.4975, 0, 0.0554], ["La", "1b", 0.0065, 0.5, 0.5466], ["La", "1b", 0.5108, 0.5, 0.4952], ["Au", "1a", 0.2332, 0, 0.3613], ["Au", "1a", 0.7165, 0, 0.7068], ["Au", "1a", 0.7838, 0, 0.3638], ["Au", "1b", 0.2804, 0.5, 0.859], ["Au", "1b", 0.7805, 0.5, 0.1681], ["Zn", "1a", 0.2986, 0, 0.6937], ["Zn", "1b", 0.215, 0.5, 0.1916], ["Zn", "1b", 0.7009, 0.5, 0.8513]], "relaxed_in": "r²SCAN", "starting_structure": "a guess, made by putting other elements into another crystal's structure, and relaxing or resizing it with learned potentials"}, "values": {"filled_shells": {"La 5d": {"electrons_per_atom": 2.4, "centre_eV": -2.4, "lower_mark_eV": -5.9, "upper_mark_eV": -0.2}, "La 4f": {"electrons_per_atom": 0.2, "centre_eV": -1.89, "lower_mark_eV": -5.4, "upper_mark_eV": -0.1}, "Au 5d": {"electrons_per_atom": 9.6, "centre_eV": -4.86, "lower_mark_eV": -6.0, "upper_mark_eV": -3.8}, "Zn 3d": {"electrons_per_atom": 9.9, "centre_eV": -7.39, "lower_mark_eV": -7.6, "upper_mark_eV": -6.9}}, "states_at_the_fermi_level_per_eV_per_atom": 0.63, "mean_states_per_eV_per_atom_in_ranges_from_the_fermi_level": {"−1.5 to 0 eV": 0.47, "−0.3 to 0 eV": 0.73, "0 to 0.3 eV": 0.53, "0 to 1.5 eV": 0.74}, "shares_at_the_fermi_level_percent": {"La 5d": 55, "La 4f": 8, "Au 5d": 3, "the rest": 34}, "states_at_the_fermi_level_per_eV_per_atom_of_its_element": {"La 5d": 1.04, "La 4f": 0.15, "Au 5d": 0.052, "Zn 3d": 0.006}}, "ground_state": {"method": "r²SCAN", "program": "our DFT code", "energy_above_hull_meV_per_atom": 7, "magnetic_order": "none"}, "notes_on_the_results": {"notes": ["Within 1.5 eV of the Fermi level the density of states, per eV and atom and averaged over about 0.1 eV, is highest (0.94) at +0.55 eV. Within 1.5 eV of the Fermi level it is lowest (0.19) at −1.25 eV."]}, "run_times": {"this_property": ["Our DFT code, r²SCAN single point with density of states (12 atoms, 200 k-points, 1,008-point k-mesh for the density of states): 2.5 min on 16 vCPUs (AMD EPYC)."]}}